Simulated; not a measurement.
{"formula": "AgNpH2Cl8", "space_group": "P-1", "property": "Mössbauer parameters", "of": {"nucleus": "237Np"}, "method": {"name": "r²SCAN+rVV10", "program": "dft", "known_error": "In our tests its isomer shifts missed 6 measured ones by 6 mm/s on average, of a range of 92."}, "notes": ["The parameters are for atoms at rest. They are calculated with harder PAW data than usual. Velocities are for the γ ray of 59.54 keV. The coupling is eQVzz, for the ground level's tabulated quadrupole moment Q of +3886 mb (Stone, IAEA, INDC(NDS)-0833, 2021).", "The isomer shift is against NpAl₂, from the density at the nucleus by a straight line that is fitted to the measured shifts of 6 sites. So few sites, of which only one is in a metal, make the known error itself unsure. The one of Np(VI) was missed by 16 mm/s when it was left out of the fit. We haven't compared this nucleus's calculated couplings with measured ones.", "Spin–orbit coupling is left out, which can move the gradients at and beside Np. In our tests it moved some heavy elements' by next to nothing, and Bi's in Bi₂Se₃ by over half.", "The gradients are those of the magnetic state, whose order, uneven filling of the orbitals or slight distortion can give a site a gradient or an asymmetry that the structure's symmetry forbids.", "The remaining notes are on the crystal's structure and ground state.", "A partly filled 5f shell has several states in r²SCAN, and a calculation can end in one that is up to 0.1 eV per atom above the lowest, with another gap and another ranking of the magnetic orders.", "The ground state's moments on neptunium are the spins alone, without the orbital moments that spin–orbit coupling brings. The real moments on neptunium, and their order, may be quite different, or they may vanish.", "r²SCAN puts the filled 5f levels of neptunium too high and the empty ones too low, so the real gap may be much wider than r²SCAN's, as it was by 1.5 to 2 eV in our tests of three dioxides.", "r²SCAN+rVV10 can choose the wrong magnetic order, or give one to a crystal that really has none."], "caution": "The crystal's structure or ground state is in some doubt; see the notes after the results.", "values": {"sites": {"Np": {"isomer_shift_mm_per_s": -24, "quadrupole_coupling_mm_per_s": null}}}, "structure": {"cell": {"a": 6.125, "b": 6.447, "c": 7.331, "alpha": 89.79, "beta": 89.95, "gamma": 87.69}, "sites": [["Ag", "1a", 0, 0, 0], ["Np", "1b", 0, 0, 0.5], ["H", "2i", 0.2677, 0.3579, 0.1752], ["Cl", "2i", 0.2492, 0.8279, 0.2624], ["Cl", "2i", 0.2496, 0.8304, 0.7383], ["Cl", "2i", 0.2376, 0.3089, 0.4947], ["Cl", "2i", 0.265, 0.343, -0.0013]], "relaxed_in": "r²SCAN+rVV10", "starting_structure": "a calculated one from the Alexandria database"}, "ground_state": {"method": "r²SCAN+rVV10", "program": "dft", "energy_above_hull_meV_per_atom": 17, "magnetic_order": "antiferromagnetic", "kind_of_order_is_decided_in_this_method": false}, "notes_on_the_results": {"notes": ["At Np the calculation gives a quadrupole coupling eQVzz of +16.61 mm/s, from Vzz = +8.49 at 85° to its shortest bond (to Cl) and η = 0.88, with Vzz in 10²¹ V/m².", "No quadrupole coupling is given as a value, since the f shell may be partly filled, and this calculation can't be relied on for which of its orbitals are filled.", "No hyperfine field is given, since at Np it usually comes mostly from the 5f electrons' orbital moment, which needs spin–orbit coupling.", "The remaining notes are on the crystal's structure and ground state.", "The magnetic order is undecided, since the lowest states are too close to rank with confidence.", "The gap depends on the order: in r²SCAN+rVV10 and on the same k-points, another state, with a net moment of 2.0 μB per formula unit, has a gap that is 0.07 eV narrower."]}, "run_times": {"this_property": ["r²SCAN+rVV10 single point with electric field gradients (24 atoms, 72 k-points, spin-polarised, 800 eV cutoff): 6.9 min on 16 vCPUs (Intel Xeon)."]}}